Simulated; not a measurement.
{"formula": "Rb2Pt3Se4", "space_group": "Fmmm", "property": "effective masses", "method": {"name": "r²SCAN+rVV10 without spin–orbit coupling or phonons, as the bare bands' conductivity masses, averaged over each edge's carriers at 300 K", "program": "The DFT code and BoltzTraP2 26.3.1", "known_error": "In our tests against HSE06 with spin–orbit coupling, r²SCAN's mean masses were 8% off for the electrons of 12 semiconductors and 13% off for the holes of nine, which were mostly too light."}, "notes": ["A carrier's mass is the harmonic mean over directions.", "The distance to the next band is the least at one k-point, among the states within 0.1 eV of the edge.", "Coordinates of k are in the reciprocal axes of the conventional cell.", "The remaining notes are on the crystal's structure and ground state.", "The gap in r²SCAN+rVV10 is typically 20 to 30% too narrow, by our tests."], "values": {"electron_mass_mₑ": 0.71, "electron_masses_by_direction_mₑ": {"along a": 0.43, "along c": 0.73, "along b": 1.9}, "electron_density_of_states_mass_mₑ": 1.3, "effective_density_of_conduction_states_at_300_K_per_cm3": 3.9e+19, "conduction_bottom_at": "near k = (0.43, 0, 1)", "distance_to_the_next_conduction_band_eV": 0.56, "hole_mass_mₑ": 0.73, "hole_masses_by_direction_mₑ": {"along c": 0.55, "along b": 0.6, "along a": 1.7}, "hole_density_of_states_mass_mₑ": 0.76, "effective_density_of_valence_states_at_300_K_per_cm3": 1.7e+19, "valence_top_at": "zone-boundary point k = (0, 1, 1)", "distance_to_the_next_valence_band_eV": 0.42}, "structure": {"cell": {"a": 6.506, "b": 11.346, "c": 12.998}, "sites": [["Rb", "8i", 0, 0, 0.3568], ["Pt", "4a", 0, 0, 0], ["Pt", "8e", 0.25, 0.25, 0], ["Se", "16m", 0, 0.166, 0.1227]], "relaxed_in": "r²SCAN+rVV10", "starting_structure": "a calculated one, made by putting other elements into a structure from the Materials Project or the Crystallography Open Database and relaxing it with the learned potential PET-OMat"}, "ground_state": {"method": "r²SCAN+rVV10", "program": "dft", "energy_above_hull_meV_per_atom": 15, "magnetic_order": "none"}, "run_times": {"this_property": ["r²SCAN+rVV10 single point with band energies, 2 runs (9 atoms, 45 k-points): 14 s (bands at 1 k-point) and 26 s (bands at 51 k-points) on 4 vCPUs (Intel Xeon).", "r²SCAN+rVV10 single point with band energies, 5 runs (9 atoms, 45 k-points): from 7 s (bands at 114 k-points) to 29 s (bands at 259 k-points) on 16 vCPUs, summing to 70 s.", "BoltzTraP2, band interpolation and Boltzmann transport (9 atoms, 4 bands, 647 irreducible k-points): 28 s on 4 vCPUs (AMD EPYC).", "Together these used 23 vCPU-minutes."]}}